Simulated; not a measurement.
{"formula": "CsGeI3", "space_group": "R3m", "property": "infrared spectrum", "method": {"name": "r²SCAN+rVV10, from the harmonic vibrations at Γ and the Born charges, with the response to a field in r²SCAN", "program": "dft", "known_error": "In our tests of r²SCAN on 200 measured infrared and Raman lines of 41 crystals, half of the frequencies were within 1.6% and nine in ten within 7%, soft ones worst, but no intensity was compared with a measurement."}, "notes": ["By symmetry, the optical modes are 3A1 + 4E, seen in both Raman and infrared spectra; and A2, seen in neither.", "Only a few kinds of bond are examined in naming a mode's motion, so it may also stretch others.", "The lines are at their harmonic, transverse frequencies. Stability away from Γ wasn't calculated. Intensities are areas, averaged over directions and for a mole of the formula as it's written. A relative one has the largest as 100, and is null where symmetry forbids the line. Brackets give the direction of the field that is absorbed. Only the main shares of the kinetic energy are given.", "The values leave out spin–orbit coupling."], "caution": "The crystal's structure or ground state is in some doubt; see the notes after the results.", "structure": {"cell": {"a": 8.323, "c": 10.508}, "sites": [["Cs", "3a", 0, 0, 0], ["Ge", "3a", 0, 0, 0.4681], ["I", "9b", 0.1657, 0.8343, 0.3367]], "relaxed_in": "r²SCAN+rVV10", "starting_structure": "a measured one from the Crystallography Open Database"}, "values": {"infrared_active_lines": 7, "strongest_line_cm-1": 111, "its_intensity_km_per_mol": 819, "total_intensity_km_per_mol": 1192, "highest_polar_longitudinal_frequency_cm-1": 169, "lines": [{"frequency_cm-1": 32, "symmetry": "A1 (∥ c)", "relative_intensity": 2, "raman_active": true, "kinetic_energy": "Cs 77%, I 18%"}, {"frequency_cm-1": 38, "symmetry": "E (⊥ c)", "relative_intensity": 3, "raman_active": true, "kinetic_energy": "Cs 71%, I 22%"}, {"frequency_cm-1": 40, "symmetry": "A2", "relative_intensity": null, "raman_active": false, "kinetic_energy": "I 100%"}, {"frequency_cm-1": 44, "symmetry": "E (⊥ c)", "relative_intensity": 0, "raman_active": true, "kinetic_energy": "I 95%"}, {"frequency_cm-1": 63, "symmetry": "E (⊥ c)", "relative_intensity": 4, "raman_active": true, "kinetic_energy": "I 77%, Ge 21%"}, {"frequency_cm-1": 71, "symmetry": "A1 (∥ c)", "relative_intensity": 0, "raman_active": true, "kinetic_energy": "I 79%, Ge 20%"}, {"frequency_cm-1": 111, "symmetry": "E (⊥ c)", "relative_intensity": 100, "raman_active": true, "kinetic_energy": "Ge 59%, I 41%", "motion": "stretches Ge–I"}, {"frequency_cm-1": 134, "symmetry": "A1 (∥ c)", "relative_intensity": 36, "raman_active": true, "kinetic_energy": "Ge 62%, I 38%", "motion": "stretches Ge–I"}]}, "ground_state": {"method": "r²SCAN+rVV10", "program": "dft", "energy_above_hull_meV_per_atom": 0, "magnetic_order": "none"}, "notes_on_the_results": {"notes": ["The Born charges, as means over directions and each element's atoms, are 1.34 for Cs, 4.20 for Ge and −1.85 for I. A line's dipole needn't follow from the mean Born charges, since their principal values run from −4.25 to −0.62 for I.", "The remaining notes are on the crystal's structure and ground state.", "At its size, the gap in r²SCAN+rVV10 is typically 20 to 40% too narrow, by our tests, and can be under half the real one."]}, "run_times": {"this_property": ["r²SCAN+rVV10 finite-difference Γ-point phonons with their ground state (5 atoms, 108 k-points): 28 s on 16 vCPUs (AMD EPYC).", "r²SCAN DFPT permittivity and Born charges with their ground state (5 atoms, 108 k-points, 256-point k-mesh for the density and further k-points of its own for the field's response): 2.4 min on 4 vCPUs (AMD EPYC).", "Together these used 17 vCPU-minutes."]}}